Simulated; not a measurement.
{"formula": "Mg7NiSi4O16", "space_group": "P-1", "property": "band gap", "method": {"name": "HSE06, without phonons or spin–orbit coupling", "program": "dft", "known_error": "In our tests on 44 magnetic insulators of 3d metals, HSE06 missed the measured gap, mostly an edge of absorption, by 0.7 eV on average, and was usually too wide."}, "notes": ["The least direct gap is taken within one spin.", "Excitations within a partly filled d shell can absorb light far below this gap.", "Coordinates of k are in the reciprocal axes of the conventional cell.", "The remaining notes are on the crystal's structure and ground state.", "r²SCAN+U can choose the wrong magnetic order, or give one to a crystal that really has none."], "caution": "The crystal's structure or ground state is in some doubt; see the notes after the results.", "structure": {"cell": {"a": 4.75, "b": 5.962, "c": 10.192, "alpha": 89.88, "beta": 89.9, "gamma": 90.03}, "sites": [["Mg", "1a", 0, 0, 0], ["Mg", "1c", 0, 0.5, 0], ["Mg", "1f", 0.5, 0, 0.5], ["Mg", "2i", 0.0095, 0.7509, 0.7236], ["Mg", "2i", 0.4904, 0.7487, 0.2235], ["Ni", "1h", 0.5, 0.5, 0.5], ["Si", "2i", 0.0746, 0.2513, 0.5936], ["Si", "2i", 0.4256, 0.2497, 0.0937], ["O", "2i", 0.2202, 0.2504, 0.4458], ["O", "2i", 0.2236, 0.0334, 0.6626], ["O", "2i", 0.2236, 0.4686, 0.6634], ["O", "2i", 0.2344, 0.7502, 0.9084], ["O", "2i", 0.266, 0.7512, 0.4073], ["O", "2i", 0.2754, 0.4671, 0.1627], ["O", "2i", 0.2758, 0.0318, 0.1629], ["O", "2i", 0.2784, 0.2502, 0.9464]], "relaxed_in": "r²SCAN+U (U = 2.4 eV on Ni)", "starting_structure": "a guess, made by putting other elements into another crystal's structure, and relaxing or resizing it with learned potentials"}, "values": {"band_gap_eV": 5.61, "gap_type": "between opposite spins", "valence_top_at": "Γ", "conduction_bottom_at": "zone-boundary point k = (0.5, 0, 0.5)", "least_direct_gap_eV": 6.0, "least_direct_gap_at": "Γ", "sizes_of_the_largest_moments_within_atomic_spheres_μB": {"Ni": 1.71}}, "ground_state": {"method": "r²SCAN+U", "program": "dft", "energy_above_hull_meV_per_atom": 0, "band_gap_eV": 4.3, "magnetic_order": "ferromagnetic", "kind_of_order_is_decided_in_this_method": false}, "notes_on_the_results": {"notes": ["The valence top is in the majority spin, and the conduction bottom in the other.", "The remaining notes are on the crystal's structure and ground state.", "The magnetic order is undecided, since the lowest states are too close to rank with confidence.", "The gap depends on the order: in r²SCAN+U and on the same k-points, another state, with opposed spins and no net moment, has a gap that is 0.09 eV wider."]}, "run_times": {"this_property": ["HSE06 single point with band energies (28 atoms, 16 k-points, bands at 6 k-points, spin-polarised): 59 s on 16 vCPUs (AMD EPYC)."]}}